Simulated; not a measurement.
{"formula": "HoCuGe", "space_group": "P6_3/mmc", "property": "Seebeck coefficient against doping and temperature", "of": {"carriers": "electrons"}, "method": {"name": "Boltzmann equation at a constant relaxation time, on HSE06's bands without spin–orbit coupling, as our own script fitted them to its levels and r²SCAN's", "program": "Our DFT code and BoltzTraP2 26.3.1", "known_error": "In our tests on five undoped semimetals at 300 K, it had the wrong sign in two, and missed the measured coefficients by 8 to 79 μV/K, while it gave another, Fe₂VAl, a false gap of about 1 eV. In later tests with our DFT code on ScAs and WSi₂, whose bands overlap by over 1 eV, it had the right signs, and missed their small coefficients by up to 7 μV/K. Our only test on a doped crystal whose bands overlap by over 0.1 eV in r²SCAN was Cu₃SbSe₄, which is really a semiconductor, and there it missed measured coefficients by up to 370 μV/K. Those tests were with spin–orbit coupling."}, "notes": ["Each mass is that of one parabolic band with as many electrons and the same conductivity or Seebeck coefficient. Those are of the electrons alone, and count the undoped crystal's own among them.", "The values without an axis are for grains of all orientations side by side.", "While one sign of carrier conducts, the coefficient depends on how the relaxation time changes with energy, and not on its length. The second set of values has scattering in proportion to the density of states, which in doped crystals missed measurements by more, nearly always falling short, and sometimes had the wrong sign. Among undoped semimetals it had the measured sign in CoSi, NbP, NbAs, TaAs and ScAs, but on r²SCAN's bands not in Fe₂VAl.", "Doping only moves the Fermi level in the static crystal's bands, which is crude at 10²¹ per cm³. Phonon drag and polarons are left out, and whether the crystal can be so doped or so heated isn't calculated.", "The remaining notes are on the crystal's structure and ground state.", "Ho is calculated as trivalent, with its 4f electrons held in the core, so their moment and levels are left out. Its PAW file is pslibrary's, regenerated with an added f projector that was set by agreement with VASP."], "caution": "Some of these results are doubtful; see the notes after them.", "values": {"net_doping_per_cm3": [1e+18, 1e+19, 1e+20, 1e+21], "seebeck_coefficient_microvolt_per_K": {"300 K": [-12, -12, -12, -12], "600 K": [-23, -23, -23, -25], "900 K": [-30, -31, -31, -35]}, "seebeck_coefficient_with_scattering_by_density_of_states_microvolt_per_K": {"300 K": [14, 15, 16, 23], "600 K": [23, 23, 24, 32], "900 K": [29, 29, 30, 36]}, "seebeck_coefficient_by_axis_microvolt_per_K": {"a": {"300 K": [-14, -14, -14, -12], "600 K": [-26, -26, -26, -24], "900 K": [-33, -33, -33, -32]}, "c": {"300 K": [1, 1, 0, -11], "600 K": [-3, -4, -6, -30], "900 K": [-16, -16, -20, -52]}}, "conductivity_over_relaxation_time_1e18_per_ohm_m_s": {"300 K": [180, 180, 180, 210], "600 K": [180, 180, 180, 210], "900 K": [180, 180, 180, 210]}, "conductivity_over_relaxation_time_by_axis_1e18_per_ohm_m_s": {"a": {"300 K": [230, 230, 240, 280], "600 K": [230, 230, 230, 270], "900 K": [230, 230, 230, 260]}, "c": {"300 K": [75, 75, 75, 80], "600 K": [79, 79, 80, 86], "900 K": [87, 87, 87, 95]}}, "undoped_seebeck_coefficient_microvolt_per_K": {"300 K": -12, "600 K": -23, "900 K": -30}, "undoped_seebeck_coefficient_with_scattering_by_density_of_states_microvolt_per_K": {"300 K": 14, "600 K": 23, "900 K": 29}, "undoped_seebeck_coefficient_by_axis_microvolt_per_K": {"a": {"300 K": -14, "600 K": -26, "900 K": -33}, "c": {"300 K": 1, "600 K": -3, "900 K": -16}}, "undoped_conductivity_over_relaxation_time_1e18_per_ohm_m_s": {"300 K": 180, "600 K": 180, "900 K": 180}, "undoped_conductivity_over_relaxation_time_by_axis_1e18_per_ohm_m_s": {"a": {"300 K": 230, "600 K": 230, "900 K": 230}, "c": {"300 K": 75, "600 K": 79, "900 K": 87}}, "undoped_carriers_of_each_sign_per_cm3": {"300 K": 8.9e+20, "600 K": 9.4e+20, "900 K": 1e+21}, "fermi_level_above_the_conduction_band_bottom_eV": {"300 K": [0.29, 0.29, 0.3, 0.38], "600 K": [0.28, 0.28, 0.29, 0.37], "900 K": [0.26, 0.26, 0.27, 0.35]}, "conductivity_mass_in_electron_masses": {"300 K": [0.29, 0.29, 0.3, 0.38], "600 K": [0.32, 0.32, 0.33, 0.4], "900 K": [0.36, 0.36, 0.37, 0.43]}, "seebeck_mass_in_electron_masses": {"300 K": [1.1, 1.1, 1.1, 1.2], "600 K": [1.2, 1.2, 1.2, 1.4], "900 K": [1.3, 1.3, 1.3, 1.5]}, "highest_power_factor_over_relaxation_time_1e10_W_per_m_K2_s": {"300 K": 3.1, "600 K": 13, "900 K": 26}, "doping_at_that_power_factor_per_cm3": {"300 K": 4e+20, "600 K": 1e+21, "900 K": 1e+21}, "seebeck_coefficient_at_that_power_factor_microvolt_per_K": {"300 K": -13, "600 K": -25, "900 K": -35}, "overlap_of_these_bands_eV": 1.57}, "structure": {"cell": {"a": 4.169, "c": 7.443}, "sites": [["Ho", "2a", 0, 0, 0], ["Cu", "2c", "1/3", "2/3", 0.25], ["Ge", "2d", "1/3", "2/3", 0.75]], "relaxed_in": "r²SCAN", "starting_structure": "a calculated one from the Materials Project"}, "ground_state": {"method": "r²SCAN", "program": "our DFT code", "energy_above_hull_meV_per_atom": 0, "magnetic_order_without_4f_moments": "none"}, "notes_on_the_results": {"notes": ["The bands are r²SCAN's, corrected by a fit to HSE06's own levels at 98 k-points. Near the edges the fit misses a point that is left out of it by about 19 meV, on average.", "The bands have an overlap of 1.57 eV, against an overlap of 1.40 eV in r²SCAN. A narrow gap or an overlap can change much with the method, and these results with it. The 4f electrons of Ho are held in the core. That leaves out their moments, which would scatter the carriers, and their levels, which may lie in the gap and trap them.", "Within 0.3 eV of their bottom, the conduction bands have minima at M (3 valleys). Valleys with a barrier of under 15 meV between them count as one.", "These bands leave out spin–orbit coupling, which our DFT code can't give with the PAW files that we made to hold 4f in the core. It would change the coefficient wherever it splits or moves a band's edge. In VASP's r²SCAN, the bands have an overlap of 1.36 eV with it, and an overlap of 1.37 eV without.", "BoltzTraP2 interpolated the bands from 713 k-points that symmetry leaves distinct, and misses further points in and around the overlap by about 8 meV.", "If the real crystal has a gap, even HSE06 may leave it too narrow or closed, since the structure was relaxed without one, which can move the bonds that set it.", "The undoped crystal's own electrons and holes change the coefficient by 10 μV/K or more up to 10²¹ per cm³ at 300 K, up to 10²¹ at 600 K and up to 10²¹ at 900 K, and the second set's often at heavier doping and lower temperature too. Those values hang on the overlap, and on giving electrons and holes the same relaxation time.", "The undoped values hang on the overlap, and the coefficient above all on the assumption that electrons and holes have the same relaxation time. At 300, 600 and 900 K the two sets disagree even in its sign, so the bands alone don't settle it.", "The highest power factor is sought among the dopings of 10¹⁷ to 10²¹ per cm³ that give the coefficient the carriers' own sign, and leave the Fermi level within 0.5 eV of the overlap. At 600 and 900 K it is still rising at one of those limits. At 300, 600 and 900 K its coefficient is under 100 μV/K in size, so the carriers' own conduction of heat would leave a poor thermoelectric."]}, "run_times": {"this_property": ["Our DFT code, r²SCAN single point with band energies, 7 runs (6 atoms, 600 k-points): from 11 s (bands at 10 k-points) to 23 s (bands at 210 k-points) on 4 vCPUs (Intel Xeon), summing to 2.0 min.", "Gaussian-process model of a hybrid's correction to the bands, 5 runs: 1 to 2 s each on 4 vCPUs (Intel Xeon), summing to 7 s.", "Our DFT code, HSE06 single point with band energies, 4 runs (6 atoms, 75 k-points, light settings): from 73 s to 2.3 min (both of those: bands at 20 k-points) on 16 vCPUs, summing to 7.2 min.", "BoltzTraP2, band interpolation and Boltzmann transport (6 atoms, 11 bands, 713 irreducible k-points): 33 s on 4 vCPUs (Intel Xeon).", "BoltzTraP2, band interpolation and search for valleys (6 atoms, 11 bands, 713 irreducible k-points): 28 s on 4 vCPUs (Intel Xeon).", "Together these used 2.1 vCPU-hours."]}}